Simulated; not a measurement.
{"series": "Responses to fields and strains: HfO2 with 2 X on cation sites, 1 Ce on cation sites and 1 anion vacancy, in a cell of 32 formula units, stress-free", "what_changes": "the element X", "about": "These values are gathered from the members' own records, and the series may have further members that aren't given here. A pair of members is compared in the methods that have both. The methods disagree on it if two put it in opposite orders, each by more than any stated margin, and it's otherwise too close to tell if one is within that margin. Signs are counted likewise. A percentage is null where the mean size is within the margin. Agreement between methods doesn't show that they're right.", "quantities": [{"quantity": "the polar phase's mean static permittivity", "methods_and_checks": ["DFT, for one domain at 0 K, from structures that the learned potential PET-MAD proposed. Each functional has its own relaxations. Against measurements, the static permittivity of stress-free cells in r²SCAN+rVV10 had errors of −31 to +145% (8 values) in HfO2 and its alloys and −11 to +27% (6 values) in ZrO2 and its alloys."], "members": [{"member": "Al", "r²SCAN+rVV10": 22.5, "r²SCAN": 23.1, "PBEsol": 24.1, "LDA": 23.1, "HSE06": 22.4}, {"member": "Y", "r²SCAN+rVV10": 21.7, "r²SCAN": 22.4, "PBEsol": 23.1, "LDA": 21.9, "HSE06": 21.6}, {"member": "La", "r²SCAN+rVV10": 22.7, "r²SCAN": 23.5, "PBEsol": 24.2, "LDA": 22.9, "HSE06": 22.7}, {"member": "Gd", "r²SCAN+rVV10": 21.9, "r²SCAN": 22.6, "PBEsol": 23.3, "LDA": 22.2, "HSE06": 21.8}], "agreement": {"margin": 0.2, "all methods": {"on_each_member's_sign": {"agree": 4, "disagree": 0}, "on_each_pair's_order": {"agree": 4, "disagree": 0, "too_close_to_tell": 2}}, "r²SCAN against r²SCAN+rVV10": {"on_each_member's_sign": {"agree": 4, "disagree": 0}, "on_each_pair's_order": {"agree": 4, "disagree": 0, "too_close_to_tell": 2}, "mean_difference": 0.7, "mean_absolute_difference_as_percent_of_the_mean_size": 3.2, "mean_absolute_difference_in_changes_between_members_as_percent_of_their_mean_size": 16.7}, "PBEsol against r²SCAN+rVV10": {"on_each_member's_sign": {"agree": 4, "disagree": 0}, "on_each_pair's_order": {"agree": 4, "disagree": 0, "too_close_to_tell": 2}, "mean_difference": 1.48, "mean_absolute_difference_as_percent_of_the_mean_size": 6.6, "mean_absolute_difference_in_changes_between_members_as_percent_of_their_mean_size": 19.4}, "LDA against r²SCAN+rVV10": {"on_each_member's_sign": {"agree": 4, "disagree": 0}, "on_each_pair's_order": {"agree": 4, "disagree": 0, "too_close_to_tell": 2}, "mean_difference": 0.325, "mean_absolute_difference_as_percent_of_the_mean_size": 1.5, "mean_absolute_difference_in_changes_between_members_as_percent_of_their_mean_size": 36.1}, "HSE06 against r²SCAN+rVV10": {"on_each_member's_sign": {"agree": 4, "disagree": 0}, "on_each_pair's_order": {"agree": 4, "disagree": 0, "too_close_to_tell": 2}, "mean_difference": -0.075, "mean_absolute_difference_as_percent_of_the_mean_size": 0.3, "mean_absolute_difference_in_changes_between_members_as_percent_of_their_mean_size": 8.3}}}, {"quantity": "the polar phase's e33, in C/m²", "methods_and_checks": ["DFT, for one domain at 0 K, from structures that the learned potential PET-MAD proposed. Each functional has its own relaxations. Signs are for an axis along the polarisation, as counted from the fluorite structure. This quantity wasn't checked against measurements in HfO2 or ZrO2."], "members": [{"member": "Al", "r²SCAN+rVV10": -1.56, "r²SCAN": -1.41, "PBEsol": -1.55, "LDA": -1.73, "HSE06": -1.4}, {"member": "Y", "r²SCAN+rVV10": -1.33, "r²SCAN": -1.21, "PBEsol": -1.25, "LDA": -1.38, "HSE06": -1.18}, {"member": "La", "r²SCAN+rVV10": -1.5, "r²SCAN": -1.39, "PBEsol": -1.4, "LDA": -1.49, "HSE06": -1.41}, {"member": "Gd", "r²SCAN+rVV10": -1.36, "r²SCAN": -1.25, "PBEsol": -1.28, "LDA": -1.41, "HSE06": -1.22}], "agreement": {"margin": 0.015, "all methods": {"on_each_member's_sign": {"agree": 4, "disagree": 0}, "on_each_pair's_order": {"agree": 5, "disagree": 0, "too_close_to_tell": 1}}, "r²SCAN against r²SCAN+rVV10": {"on_each_member's_sign": {"agree": 4, "disagree": 0}, "on_each_pair's_order": {"agree": 6, "disagree": 0}, "mean_difference": 0.123, "mean_absolute_difference_as_percent_of_the_mean_size": 8.5, "mean_absolute_difference_in_changes_between_members_as_percent_of_their_mean_size": 15.7}, "PBEsol against r²SCAN+rVV10": {"on_each_member's_sign": {"agree": 4, "disagree": 0}, "on_each_pair's_order": {"agree": 6, "disagree": 0}, "mean_difference": 0.0675, "mean_absolute_difference_as_percent_of_the_mean_size": 4.7, "mean_absolute_difference_in_changes_between_members_as_percent_of_their_mean_size": 32.5}, "LDA against r²SCAN+rVV10": {"on_each_member's_sign": {"agree": 4, "disagree": 0}, "on_each_pair's_order": {"agree": 6, "disagree": 0}, "mean_difference": -0.065, "mean_absolute_difference_as_percent_of_the_mean_size": 4.9, "mean_absolute_difference_in_changes_between_members_as_percent_of_their_mean_size": 65.1}, "HSE06 against r²SCAN+rVV10": {"on_each_member's_sign": {"agree": 4, "disagree": 0}, "on_each_pair's_order": {"agree": 5, "disagree": 0, "too_close_to_tell": 1}, "mean_difference": 0.135, "mean_absolute_difference_as_percent_of_the_mean_size": 9.4, "mean_absolute_difference_in_changes_between_members_as_percent_of_their_mean_size": 26.5}}}, {"quantity": "the polar phase's d33 with its plane clamped, in pm/V", "methods_and_checks": ["DFT, for one domain at 0 K, from structures that the learned potential PET-MAD proposed. Each functional has its own relaxations. Signs are for an axis along the polarisation, as counted from the fluorite structure. This quantity wasn't checked against measurements in HfO2 or ZrO2."], "members": [{"member": "Al", "r²SCAN+rVV10": -4.08, "r²SCAN": -3.66, "PBEsol": -4.27, "LDA": -4.64, "HSE06": -3.56}, {"member": "Y", "r²SCAN+rVV10": -3.45, "r²SCAN": -3.13, "PBEsol": -3.36, "LDA": -3.57, "HSE06": -3.0}, {"member": "La", "r²SCAN+rVV10": -4.06, "r²SCAN": -3.77, "PBEsol": -3.92, "LDA": -4.0, "HSE06": -3.76}, {"member": "Gd", "r²SCAN+rVV10": -3.58, "r²SCAN": -3.27, "PBEsol": -3.47, "LDA": -3.67, "HSE06": -3.14}], "agreement": {"margin": 0.05, "all methods": {"on_each_member's_sign": {"agree": 4, "disagree": 0}, "on_each_pair's_order": {"agree": 5, "disagree": 1}}, "r²SCAN against r²SCAN+rVV10": {"on_each_member's_sign": {"agree": 4, "disagree": 0}, "on_each_pair's_order": {"agree": 5, "disagree": 0, "too_close_to_tell": 1}, "mean_difference": 0.335, "mean_absolute_difference_as_percent_of_the_mean_size": 8.8, "mean_absolute_difference_in_changes_between_members_as_percent_of_their_mean_size": 16.9}, "PBEsol against r²SCAN+rVV10": {"on_each_member's_sign": {"agree": 4, "disagree": 0}, "on_each_pair's_order": {"agree": 5, "disagree": 0, "too_close_to_tell": 1}, "mean_difference": 0.0375, "mean_absolute_difference_as_percent_of_the_mean_size": 3.5, "mean_absolute_difference_in_changes_between_members_as_percent_of_their_mean_size": 42.6}, "LDA against r²SCAN+rVV10": {"on_each_member's_sign": {"agree": 4, "disagree": 0}, "on_each_pair's_order": {"agree": 5, "disagree": 0, "too_close_to_tell": 1}, "mean_difference": -0.177, "mean_absolute_difference_as_percent_of_the_mean_size": 5.5, "mean_absolute_difference_in_changes_between_members_as_percent_of_their_mean_size": 79.7}, "HSE06 against r²SCAN+rVV10": {"on_each_member's_sign": {"agree": 4, "disagree": 0}, "on_each_pair's_order": {"agree": 5, "disagree": 0, "too_close_to_tell": 1}, "mean_difference": 0.427, "mean_absolute_difference_as_percent_of_the_mean_size": 11.3, "mean_absolute_difference_in_changes_between_members_as_percent_of_their_mean_size": 28.3}}}, {"quantity": "the tetragonal phase's mean static permittivity", "methods_and_checks": ["DFT, for one domain at 0 K, from structures that the learned potential PET-MAD proposed. Each functional has its own relaxations. Against measurements, the static permittivity of stress-free cells in r²SCAN+rVV10 had errors of −31 to +145% (8 values) in HfO2 and its alloys and −11 to +27% (6 values) in ZrO2 and its alloys."], "members": [{"member": "Al", "note": "In every method the tetragonal cell has distorted with the cell's own period, and only 35 to 63% of the Hf and Zr that could have eight bonds keep them. That can halve its permittivity.", "r²SCAN+rVV10": 29.3, "r²SCAN": 30.1, "PBEsol": 30.9, "LDA": 35.5, "HSE06": 30.1}, {"member": "Y", "note": "In r²SCAN+rVV10, r²SCAN, PBEsol and HSE06 the tetragonal cell has distorted with the cell's own period, and only 32 to 67% of the Hf and Zr that could have eight bonds keep them. That can halve its permittivity. The other methods are in a less distorted form. The tetragonal phase's ions don't respond linearly to fields of ±1 MV/cm in r²SCAN+rVV10, so its linear values may hold only for much smaller ones.", "r²SCAN+rVV10": 38.1, "r²SCAN": 33.4, "PBEsol": 38.1, "LDA": 38.2, "HSE06": 27.0}, {"member": "La", "note": "In every method the tetragonal cell has distorted with the cell's own period, and only 28 to 32% of the Hf and Zr that could have eight bonds keep them. That can halve its permittivity.", "r²SCAN+rVV10": 28.9, "PBEsol": 30.6, "LDA": 27.4}, {"member": "Gd", "note": "In r²SCAN+rVV10, r²SCAN, PBEsol and HSE06 the tetragonal cell has distorted with the cell's own period, and only 43 to 67% of the Hf and Zr that could have eight bonds keep them. That can halve its permittivity. The other methods are in a less distorted form. In r²SCAN+rVV10 the tetragonal cell would deform if it were wholly free, so its permittivity is only that of a held cell. The other methods weren't tested for that. The tetragonal phase's ions don't respond linearly to fields of ±1 MV/cm in r²SCAN+rVV10, so its linear values may hold only for much smaller ones.", "PBEsol": 37.6, "LDA": 38.1, "HSE06": 37.8}]}, {"quantity": "the monoclinic phase's mean static permittivity", "methods_and_checks": ["DFT, for one domain at 0 K, from structures that the learned potential PET-MAD proposed. Each functional has its own relaxations. Against measurements, the static permittivity of stress-free cells in r²SCAN+rVV10 had errors of −31 to +145% (8 values) in HfO2 and its alloys and −11 to +27% (6 values) in ZrO2 and its alloys."], "members": [{"member": "Al", "r²SCAN+rVV10": 18.1, "r²SCAN": 18.4, "PBEsol": 19.2, "LDA": 18.3, "HSE06": 17.8}, {"member": "Y", "r²SCAN+rVV10": 17.9, "r²SCAN": 18.3, "PBEsol": 18.9, "LDA": 18.0, "HSE06": 17.6}, {"member": "La", "r²SCAN+rVV10": 18.8, "r²SCAN": 19.4, "PBEsol": 19.9, "LDA": 18.8, "HSE06": 18.8}, {"member": "Gd", "r²SCAN+rVV10": 18.1, "r²SCAN": 18.5, "PBEsol": 19.0, "LDA": 18.2, "HSE06": 17.8}], "agreement": {"margin": 0.2, "all methods": {"on_each_member's_sign": {"agree": 4, "disagree": 0}, "on_each_pair's_order": {"agree": 3, "disagree": 0, "too_close_to_tell": 3}}, "r²SCAN against r²SCAN+rVV10": {"on_each_member's_sign": {"agree": 4, "disagree": 0}, "on_each_pair's_order": {"agree": 3, "disagree": 0, "too_close_to_tell": 3}, "mean_difference": 0.425, "mean_absolute_difference_as_percent_of_the_mean_size": 2.3, "mean_absolute_difference_in_changes_between_members_as_percent_of_their_mean_size": 33.3}, "PBEsol against r²SCAN+rVV10": {"on_each_member's_sign": {"agree": 4, "disagree": 0}, "on_each_pair's_order": {"agree": 3, "disagree": 0, "too_close_to_tell": 3}, "mean_difference": 1.02, "mean_absolute_difference_as_percent_of_the_mean_size": 5.6, "mean_absolute_difference_in_changes_between_members_as_percent_of_their_mean_size": 25.9}, "LDA against r²SCAN+rVV10": {"on_each_member's_sign": {"agree": 4, "disagree": 0}, "on_each_pair's_order": {"agree": 3, "disagree": 0, "too_close_to_tell": 3}, "mean_difference": 0.1, "mean_absolute_difference_as_percent_of_the_mean_size": 0.5, "mean_absolute_difference_in_changes_between_members_as_percent_of_their_mean_size": 22.2}, "HSE06 against r²SCAN+rVV10": {"on_each_member's_sign": {"agree": 4, "disagree": 0}, "on_each_pair's_order": {"agree": 3, "disagree": 0, "too_close_to_tell": 3}, "mean_difference": -0.225, "mean_absolute_difference_as_percent_of_the_mean_size": 1.2, "mean_absolute_difference_in_changes_between_members_as_percent_of_their_mean_size": 33.3}}}]}